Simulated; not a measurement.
{"formula": "LaCuF6", "space_group": "R-3", "property": "altermagnetism and spin splitting", "method": {"name": "r²SCAN", "program": "dft", "known_error": "Its classing of a given order agreed with a second analysis for all 137 antiferromagnets in our tests, so it is as sure as the calculated order and structure."}, "notes": ["The remaining notes are on the crystal's structure and ground state.", "r²SCAN can choose the wrong magnetic order, or give one to a crystal that really has none."], "caution": "The crystal's structure or ground state is in some doubt; see the notes after the results.", "values": {"is_altermagnet": false, "largest_spin_moment_within_a_sphere_μB": 1.23}, "structure": {"cell": {"a": 5.213, "c": 14.712}, "sites": [["La", "3a", 0, 0, 0], ["Cu", "3b", 0, 0, 0.5], ["F", "18f", -0.021, 0.2811, 0.5752]], "relaxed_in": "r²SCAN", "starting_structure": "a calculated one from the Alexandria database"}, "ground_state": {"method": "r²SCAN", "program": "dft", "energy_above_hull_meV_per_atom": 79, "magnetic_order": "antiferromagnetic"}, "notes_on_the_results": {"notes": ["In the calculated order, spins are parallel out to 5.21 Å, and opposed in all of the Cu–Cu pairs at 5.75 Å and in all at 7.76 Å. The real crystal's pattern can be another.", "It isn't an altermagnet, since a translation takes one spin's atoms to the other's, which makes the two spins' bands the same at every k-point. None of the orders that were searched is one.", "The remaining notes are on the crystal's structure and ground state.", "Without a U, the gap in r²SCAN of a compound with moments on an open d shell can be several times too narrow."]}}